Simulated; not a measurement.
{"formula": "KCoCrF6", "space_group": "P-1", "property": "relaxed structure and formation energy", "method": {"name": "r²SCAN+U (U = 2.3 eV on Co and 1 eV on Cr)", "program": "dft", "known_error": "On oxides and halides with a U in our tests, it missed measured formation enthalpies by 0.03 eV per atom and volumes by 1% on average. Its competing phases and elements may have used any of our builds. Put on one zero, their energies agreed within 0.13 meV per atom in nine of ten, but about one magnetic run in fifty ended in another state."}, "notes": ["A learned potential took the relaxation's first steps, and DFT finished it. No distortion of lower symmetry was looked for, except any that an order of spins or orbitals brings, so the crystal may be unstable against one.", "The hull is built from a list of measured and predicted phases of these elements, in the same method. Most of those were relaxed by a learned potential and then loosely by DFT, which in a few left the potential's cell as it was.", "The energies of the metals with a U, and of O₂, F₂ and Cl₂, each have a shift that is fitted to measured formation enthalpies.", "In our tests on fluorides of Cr and Co, the method favoured the metal's higher valence by about 0.2 eV per metal atom, which bears on the energy above the hull.", "A label such as Co1 counts that element's sites, in the structure's order.", "The crystal's structure is within 0.1 Å of space group C2/m.", "The formation energy is relative to bcc K, Co's fitted energy, Cr's fitted energy and F₂'s fitted energy.", "Our list of phases has no other structure of this formula, so none was compared.", "In our tests on five chlorides and bromides, the gap in r²SCAN with a U was up to 1.5 eV too narrow. We have tested no fluoride, whose gap may be several eV too narrow.", "r²SCAN+U can choose the wrong magnetic order, or give one to a crystal that really has none.", "With a U, an order of the d orbitals can distort a crystal far more than it really does."], "caution": "Some of these results are doubtful; see the notes after them.", "values": {"formation_energy_eV_per_atom": -2.839, "energy_above_hull_meV_per_atom": 24, "band_gap_eV": 3.03, "gap_is_direct": true, "least_direct_gap_eV": 3.03, "density_g_per_cm3": 3.19, "volume_Å3_per_atom": 15.28, "magnetic_order": "ferrimagnetic", "kind_of_order_is_decided_in_this_method": false, "net_moment_μB_per_formula_unit": 0.0, "dimensions_of_bonding": 3, "is_polar": false, "nearest_neighbours_Å": {"Cr–F": 1.9, "Co–F": 1.98, "K–F": 2.69}, "neighbours": {"K": "5 F at 2.69 to 2.98 Å [1 more F at 3.24 Å]", "Co1 and Co2": "6 F at 1.98 to 2.06 Å [CoF₆ octahedron, angles 81 to 99°]", "Cr1 and Cr2": "6 F at 1.90 to 1.93 Å [CrF₆ octahedron, angles 87 to 93°]", "F1, F2, F4 and F5": "1 Cr at 1.90 Å, 1 Co at 2.05 to 2.06 Å (Cr–F–Co 134 to 137°) and 1 K at 2.80 to 2.98 Å", "F3": "2 Cr at 1.93 Å (143° apart)", "F6": "2 Co at 1.98 and 2.00 Å (131° apart) and 1 K at 2.69 Å"}, "shortest_distances_of_other_pairs_Å": {"Co–Co": 3.62, "Co–Cr": 3.64, "Cr–Cr": 3.65, "K–Co": 3.67, "K–Cr": 3.7}, "lowest_mixture_of_other_formulas": [{"formula": "KCrF4", "space_group": "Pnma", "share_of_atoms": 0.667, "formation_energy_eV_per_atom": -3.113, "structure_is_from": "the Materials Project"}, {"formula": "CoF2", "space_group": "P4_2/mnm", "share_of_atoms": 0.333, "formation_energy_eV_per_atom": -2.363, "structure_is_from": "the Materials Project"}], "energy_above_that_mixture_meV_per_atom": 24}, "structure": {"cell": {"a": 7.246, "b": 7.272, "c": 7.272, "alpha": 60.24, "beta": 60.87, "gamma": 60.93}, "sites": [["K", "2i", 0.3488, 0.3305, 0.3335], ["Co", "1a", 0, 0, 0], ["Co", "1d", 0.5, 0, 0], ["Cr", "1b", 0, 0, 0.5], ["Cr", "1c", 0, 0.5, 0], ["F", "2i", 0.0503, 0.096, 0.6664], ["F", "2i", 0.0539, 0.6654, 0.0942], ["F", "2i", 0.0731, 0.6921, 0.692], ["F", "2i", 0.3082, 0.3304, 0.9456], ["F", "2i", 0.3087, 0.9472, 0.3317], ["F", "2i", 0.3264, 0.9229, 0.9188]], "relaxed_in": "r²SCAN+U (U = 2.3 eV on Co and 1 eV on Cr)", "before_relaxation": {"source": "a calculated one from the Alexandria database", "space_group": "Imma", "cell": {"a": 7.248, "b": 7.395, "c": 10.554}, "sites": [["K", "4e", 0, 0.25, 0.5933], ["Co", "4c", 0.25, 0.25, 0.25], ["Cr", "4a", 0, 0, 0], ["F", "4e", 0, 0.25, 0.3303], ["F", "4e", 0, 0.25, 0.9382], ["F", "16j", 0.1941, 0.0456, 0.1216]]}}, "notes_on_the_results": {"notes": ["The crystal's relaxation moved far from the starting structure.", "The crystal's relaxation began in space group Imma with 18 atoms in the primitive cell, and didn't keep that symmetry.", "Through its 6 F, each Co shares corners with 2 Co (Co–F–Co 131°) and 4 Cr. Through its 6 F, each Cr shares corners with 4 Co and 2 Cr (Cr–F–Cr 143°). That count leaves out K.", "The magnetic order is undecided, since the lowest states are too close to rank with confidence. Its opposed Co and Cr moments are equal, as in an antiferromagnet, and it counts as ferrimagnetic only because no symmetry relates their sites.", "In rougher runs, whose k-points may differ, another magnetic order lies only 0.5 meV per Co or Cr atom above the one that is given, and has a gap in r²SCAN+U that is about 0.4 eV narrower.", "Occupations of the d shells' natural orbitals, out of 1 for each spin, with U = 2.3 eV on Co and 1 eV on Cr: Co2, majority 1.00 × 3, 0.99 × 2 and minority 1.00 × 2, 0.09, 0.08, 0.03; Co1, majority 1.00 × 3, 0.99 × 2 and minority 1.00, 0.99, 0.10, 0.08, 0.03; Cr2, majority 0.97 × 3, 0.25, 0.23 and minority 0.20, 0.19, 0.09 × 2, 0.08; Cr1, majority 0.97 × 3, 0.25, 0.23 and minority 0.20, 0.19, 0.09 × 2, 0.08.", "The electrons with a U may settle in several states, and this is the lowest that a search found in this cell. The orbitals with a U have less symmetry than the starting structure, and the atoms were free to follow.", "The band gap is direct, at Γ. Both edges of the gap belong to the spin of the negative moments."]}, "run_times": {"relaxation_and_ground_state": ["The learned potential PET-OMat, first guess at the structure, which DFT may not use (18 atoms): 14 s on 4 vCPUs (AMD EPYC).", "r²SCAN+U single point, 18 runs (18 atoms): from 22 s (3×3×3 k-mesh, light settings) to 93 s (45 k-points, spin-polarised) on 4 vCPUs (Intel Xeon), summing to 12 min.", "r²SCAN+U single point, 29 runs (spin-polarised): from 11 s (36 atoms, 12 k-points, light settings) to 3.3 min (36 atoms, 72 k-points) on 16 vCPUs, summing to 14 min.", "r²SCAN+U search for the lowest filling of the orbitals, 3 runs (18 atoms, spin-polarised, light settings): from 55 s (12 k-points) to 8.3 min (2×2×2 k-mesh) on 4 vCPUs (Intel Xeon), summing to 14 min.", "r²SCAN+U relaxation, 5 runs (18 atoms, spin-polarised): from 39 s (45 k-points, 8 steps) to 69 s (144 k-points, 2 steps) on 16 vCPUs (Intel Xeon), summing to 4.8 min.", "r²SCAN+U single point with band energies, 2 runs (18 atoms, 144 k-points, spin-polarised): 23 s (bands at 112 k-points) and 27 s (bands at 22 k-points) on 16 vCPUs.", "Together these used 7.0 vCPU-hours."]}}